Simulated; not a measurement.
{"step": "Ti(CH3)Cl3* → TiCl3* + CH3*", "face": "C49-TiSi₂(021)", "about": "Part of a network of reactions for the thermal atomic layer deposition of TiSi2 on itself. The slab was cut from the crystal at rev-vdW-DF2's lattice (a = 3.537, b = 13.585, c = 3.572 Å), and is 8.6 Å thick, with its lowest 56% of atoms held and Si outermost. In rev-vdW-DF2 it had the lowest surface energy, by only 0.1%, of 34 endings of 9 low-index faces that aren't polar, each in its smallest cell, at chemical potentials midway between those of the film's equilibria with its two neighbouring solids. In rev-vdW-DF2's tests of this slab with Cl, CO and an adatom, a finer k-mesh than the energies' moved an energy of adsorption by up to 0.010 eV (0.7%), a wider cell (where the site was the same) by 0.01 eV (0.8%), and more held layers by 0.04 eV (3.3%), where the percentages are of those energies' mean size. By rev-vdW-DF2's static energies this ending would take up more Si even at the film's Si-poor limit, so a lone fragment here binds to a face that would probably be partly covered. The solid TiSi2 of a cycle's reactions is the usual form, against which this one's static energy is -0.015 eV an atom in rev-vdW-DF2. The film is taken to be this form of the crystal, though it may grow in another, or be amorphous.", "method": "Plane-wave PAW DFT in our DFT code. rev-vdW-DF2 made the structures and vibrations, from starts that learned potentials proposed, and r²SCAN+rVV10, optB88-vdW and RPBE are single points on those structures. optB88-vdW is close kin to rev-vdW-DF2, so their agreement shows little, and RPBE has no dispersion, so it binds large fragments too weakly. A star marks what is adsorbed. Each fragment is alone in its cell on a clean face, where a film that grows is crowded and rough. Energies are electronic, with no zero-point energy unless they say so. The slab is Ti30Si60, with its lowest 50 atoms held, in a cell of 1.36 nm² by 27.5 Å, with a dipole correction. Its k-mesh is 2×2 shifted for structures and 3×3 for energies, which are extrapolated from a Gaussian smearing of 0.2 eV. Each energy had a search for lower electronic states. rev-vdW-DF2's also tested for a magnet, and the other methods have spin only where it found one. Wavenumbers are with the slab held still, so by the reduced mass the stretch of a bond to one of its atoms is too low, by up to about half where that atom is much the lighter. Reactants and products are each at their lowest found, and apart, from runs that aren't among those timed here. For a metal complex that any cycle doses, a whole silane, H2, O2, O3 and N2O, that is only among the forms in which it lands from the gas. Free molecules and solids were relaxed in rev-vdW-DF2 too, in cells and meshes of their own, and each method has one cutoff for them and the slab. Atoms count as bonded within 1.22 times the sum of their covalent radii plus 0.1 Å, and hollows of different stacking aren't told apart.", "search": "The learned potential PET-MAD began 18 scans and 40 guesses with the bonds half made, and refined the lowest. Another learned potential climbed from 32 copies of the lowest tops. DFT tried 1 of the lowest paths, and a lower one may exist. Moves between sites and conformers are taken to be faster than the step. One calculator jumped between all these structures, which is the likely cause of any warning on its trajectory's energy.", "known_errors": ["Against 15 barriers of small molecules on Ru, Rh, Ir and NiAl, derived from measurements (three are those of functionals that match molecular beams, one of them RPBE), the mean absolute error was 0.41 eV (46% of the mean size) in rev-vdW-DF2, 0.50 (55%) in r²SCAN+rVV10, 0.35 (39%) in optB88-vdW and 0.16 (18%) in RPBE. On average rev-vdW-DF2 put the 7 from the gas 0.56 eV (77%) too low, the 5 splittings on the surface 0.29 eV (31%) too low and the 3 recombinations 0.28 eV (22%) too high. In rev-vdW-DF2, 29 differences between them of over 0.2 eV (0.87 on average) were 58% off, and 86% had the right sign. So rev-vdW-DF2 missed our pass mark (0.2 eV and 25%, with differences under 50% off and 85% right in sign). RPBE met it. Trends between faces are barely tested. No measured case had a halogen, a precursor or a large ligand, or was on Mo or a silicide.", "In all 26 whole reactions that were checked against tabulated enthalpies (of metal halides, carbonyls and RuO₄), all four methods put the way from the gaseous precursor to the film too far uphill, by a mean 1.6 to 1.9 eV a molecule (47% to 57% of the mean size). Their spread doesn't show this error, and how it's shared among the steps is unknown.", "A random 162 steps were searched again on PET-MAD alone, about three times as hard and from another seed. In rev-vdW-DF2 its top was over 0.1 eV lower (about 14% of a typical barrier) in 24, and that much higher in 11. Only 10 of the lower ones were converged saddles that lead to the products, and those were at most 0.5 eV lower.", "As a test of the program alone, VASP made r²SCAN+rVV10 single points on the same structures for 1099 steps of smaller fragments without spin. Its barriers differed from our DFT code's by a mean 0.004 eV (0.6% of their mean size), and by at most 0.03."], "outcome": "The top is a saddle that was converged on DFT's forces, with a negative curvature along its mode. DFT relaxations from its two sides gave the structures before and after it. Those could stop at 0.05 eV/Å, so either may be a shelf and no true minimum. It's the highest point of a path of several stages, not all of which DFT followed.", "top_above_the_reactants_eV": {"rev-vdW-DF2": 0.43, "r²SCAN+rVV10": 0.43, "optB88-vdW": 0.53, "RPBE": 0.96, "range": "0.53 eV, 90% of their mean size (0.10 eV without RPBE)"}, "top_above_the_free_molecule_eV": {"rev-vdW-DF2": -0.02, "r²SCAN+rVV10": -0.04, "optB88-vdW": -0.04, "RPBE": 1.23, "range": "1.27 eV, 382% of their mean size (0.02 eV without RPBE)", "signs": "differ, but only by RPBE's"}, "reaction_energy_eV": {"rev-vdW-DF2": -2.0, "r²SCAN+rVV10": -2.16, "optB88-vdW": -1.88, "RPBE": -0.97, "range": "1.19 eV, 68% of their mean size (0.28 eV without RPBE)", "signs": "agree"}, "rates": {"about": "By transition-state theory, at kT/h over the highest in free energy of the top and the two sides, with no tunnelling, diffusion or count of equivalent paths. Where two fragments meet, a constant is per site, and is to be multiplied by both coverages. The adsorbate's atoms vibrate harmonically on a rigid slab, with imaginary modes and those under 50 cm⁻¹ raised to that, which understates the entropy of what is loosely bound.", "°C": [200, 300, 400], "forward": {"rev-vdW-DF2_zero_point_change_to_the_top_eV": -0.02, "rev-vdW-DF2_prefactor_over_the_top_at_300_°C_per_s": "4.5e+11", "log10_rate_constant_per_s": {"rev-vdW-DF2": [7.3, 8.1, 8.6], "r²SCAN+rVV10": [7.3, 8.1, 8.6], "optB88-vdW": [6.3, 7.2, 7.9], "RPBE": [1.7, 3.4, 4.7], "range": [5.6, 4.7, 3.9], "range_without_RPBE": [1.0, 0.9, 0.7]}}, "backward": {"rev-vdW-DF2_zero_point_change_to_the_top_eV": -0.07, "rev-vdW-DF2_prefactor_over_the_top_at_300_°C_per_s": "8.6e+13", "log10_rate_constant_per_s": {"rev-vdW-DF2": [-11.3, -6.8, -3.7], "r²SCAN+rVV10": [-13.0, -8.3, -4.9], "optB88-vdW": [-11.1, -6.7, -3.5], "RPBE": [-6.0, -2.5, 0.0], "range": [7.0, 5.8, 4.9], "range_without_RPBE": [1.9, 1.6, 1.4]}}, "from_the_gas": {"about": "Of an ideal gas that is trapped at every collision, and then either leaves or takes this step, on 15 sites a nm².", "collisions_per_site_and_s_at_10_Pa": [6200.0, 5600.0, 5200.0], "log10_chance_per_collision": {"rev-vdW-DF2": [-4.7, -4.6, -4.4], "r²SCAN+rVV10": [-4.5, -4.4, -4.3], "optB88-vdW": [-4.5, -4.4, -4.3], "RPBE": [-18.0, -15.6, -13.8], "range": [13.5, 11.2, 9.5], "range_without_RPBE": [0.2, 0.2, 0.1]}}}, "in_rev-vdW-DF2": {"apart": {"Ti(CH3)Cl3*": "no bond to the slab", "TiCl3*": "Ti to 2 Si and 2 Ti; Cl to 2 Ti (×2)", "CH3*": "C to 1 Si; H to 1 Ti"}, "along_the_path": {"before": {"eV_against_the_top_on_the_structures_mesh": -0.4, "parting_Ti1–C2_Å": 2.06, "bonded": "Ti to 1 Si; Cl to 1 Ti"}, "top": {"eV_against_the_top_on_the_structures_mesh": 0.0, "parting_Ti1–C2_Å": 2.2, "bonded": "Ti to 1 Si; Cl to 1 Ti"}, "after": {"eV_against_the_top_on_the_structures_mesh": -1.96, "parting_Ti1–C2_Å": 4.37, "bonded": "Ti to 2 Si; C to 1 Si; H to 1 Ti"}}, "at_the_top": {"bonds_to_the_slab_Å": {"Ti1–Si(s)": [2.67], "Cl8–Ti(s)": [2.95]}, "own_bonds_Å": {"Ti1–C2": 2.2, "C2–H3": 1.1, "C2–H4": 1.09, "C2–H5": 1.09, "Ti1–Cl6": 2.22, "Ti1–Cl7": 2.2, "Ti1–Cl8": 2.38}, "bader_charge_e": -0.3, "bader_charges_e": {"Ti1": 1.75, "C2": -0.51, "H3": 0.04, "H4": 0.07, "H5": 0.05, "Cl6": -0.54, "Cl7": -0.54, "Cl8": -0.61}, "work_function_eV": {"clean": 4.95, "with_it": 5.11}, "d_band_centre_of_the_bonded_atoms_when_clean_eV": 1.01, "largest_move_of_a_slab_atom_Å": 0.18, "wavenumbers_cm-1": "326i 19 55 56 67 76 87 119 137 173 184 267 273 312 398 456 545 715 761 1251 1334 2874 3048 3104", "structure_Å": "Ti1 0.00 0.00 2.27; C2 -1.56 1.46 1.75; H3 -0.82 1.88 1.05; H4 -1.89 2.12 2.56; H5 -2.24 0.65 1.47; Cl6 -1.21 -0.76 3.98; Cl7 1.70 1.29 2.81; Cl8 0.72 -2.17 1.62; Si(s) 0.04 -0.17 -0.39; Ti(s) 0.23 -2.78 -1.22"}}, "notes": ["Ti(CH3)Cl3* is taken as it lands from the gas, with no full bond from its Ti to the slab. A form with one may be much lower, and may be the one in which it lands on another face.", "In RPBE the reactant lies above the free molecule at this structure, so that method's rates here mean little."], "doubts": ["Some of these results are doubtful; see the notes after them."], "notes_on_the_results": {"doubts": ["TiCl3* moves an atom of the slab by 1.33 Å, so it doesn't simply lie on the face as that was cut."]}, "run_times": ["a search for a fragment's poses with the learned potential PET-MAD (98 atoms): 825 s on 16 vCPUs (Intel Xeon).", "a search for a step's saddles with the learned potential PET-MAD (98 atoms): 1,491 s on 16 vCPUs (Intel Xeon).", "rev-vdW-DF2 search for a saddle and its ends in our DFT code, with the learned potential PET-MAD choosing the steps (98 atoms): 1,738 s on 16 vCPUs (Intel Xeon).", "rev-vdW-DF2 relaxation of a slab in our DFT code (90 atoms): 52 s on 16 vCPUs (Intel Xeon).", "rev-vdW-DF2 single point on a slab in our DFT code, with a search for lower electronic states, 3 runs (90 to 98 atoms): 22 to 602 s each on 16 vCPUs (AMD EPYC, Intel Xeon).", "r²SCAN+rVV10 single point on a slab in our DFT code, with a search for lower electronic states, 2 runs (90 to 98 atoms): 124 to 538 s each on 16 vCPUs (AMD EPYC, Intel Xeon).", "optB88-vdW single point on a slab in our DFT code, with a search for lower electronic states, 2 runs (90 to 98 atoms): 68 to 123 s each on 16 vCPUs (Intel Xeon).", "RPBE single point on a slab in our DFT code, with a search for lower electronic states, 2 runs (90 to 98 atoms): 38 to 97 s each on 16 vCPUs (AMD EPYC, Intel Xeon).", "searches for saddles and their ends with a learned potential, and not DFT (98 atoms): 34 s on one shared H100.", "rev-vdW-DF2 force constants of an adsorbate by finite differences in our DFT code, 2 runs (98 atoms): 575 to 1,086 s each on 16 vCPUs (Intel Xeon)."]}